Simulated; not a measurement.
{"formula": "Ca4Au3Ge", "space_group": "I4/mmm", "property": "Bader charges", "method": {"name": "r²SCAN, with Bader's analysis of the density", "program": "our DFT code", "known_error": "In our tests on over 100 crystals, our DFT code's and VASP's mean charges of an element differed by 0.01 e in the median, and by about 0.3 e at most, in perchlorates, where our DFT code's match a calculation with all the electrons."}, "notes": ["A Bader charge is not an oxidation state: in a salt it's usually smaller, and in an alloy it also counts how the atoms share the space.", "Our own script averages the atoms' charges, and gives any maximum of the density on a bond between two like atoms of a non-metal or metalloid to those atoms.", "Electrons between the atoms, as in an electride, count as an atom's unless the density has a maximum there.", "The values leave out spin–orbit coupling."], "values": {"mean_charges_e": {"Ca": 1.38, "Au": -1.32, "Ge": -1.57}, "mean_basin_volumes_Å3": {"Ca": 13.8, "Au": 33.2, "Ge": 33.6}}, "structure": {"cell": {"a": 5.149, "c": 14.224}, "sites": [["Ca", "8g", 0, 0.5, 0.1228], ["Au", "2a", 0, 0, 0], ["Au", "4e", 0, 0, 0.2504], ["Ge", "2b", 0, 0, 0.5]], "relaxed_in": "r²SCAN", "starting_structure": "a calculated one from the Alexandria database"}, "ground_state": {"method": "r²SCAN", "program": "our DFT code", "energy_above_hull_meV_per_atom": 50, "magnetic_order": "none"}, "run_times": {"this_property": ["Our DFT code, r²SCAN single point with Bader charges (8 atoms, 512 k-points): 21 s on 4 vCPUs (AMD EPYC)."]}}